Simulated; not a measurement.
{"formula": "Ba2MgPt4Sn3", "space_group": "P-4m2", "property": "optical response and colour of a metal", "method": {"name": "r²SCAN", "program": "dft", "known_error": "In our tests on 21 metals, its reflectance near 633 nm missed the measured one by 4 percentage points in the median, but by 19 to 28 in copper, TiN and AuAl₂, and in an earlier test by 38 in VN."}, "notes": ["The spectrum is that of independent particles, without local fields or spin–orbit coupling. The free electrons' damping isn't calculated, but taken as 0.1 eV. The transitions between bands are smeared by 0.1 eV, and their lifetimes, which would smooth peaks and dips, are left out.", "A reflectance is a flat surface's at normal incidence, and the colour is that of its mirror reflection in daylight. They and ε are means over polarisations. The film is free-standing and has that mean ε, and the sunlight is AM1.5G. The sphere is far smaller than the wavelength, and a value for a range is a mean over photon energy.", "The lowest plasmon is taken as the first energy at which ε₁ rises through zero with an ε₂ under 2, or under 5 if that zero is sharp. The strongest peak of energy loss can lie far higher. Over 8 eV ε₁ often grazes zero, so the plasmon can be many eV wide, and another zero could have counted. Its energy hasn't been tested against measurement."], "structure": {"cell": {"a": 4.709, "c": 10.818}, "sites": [["Ba", "2g", 0, 0.5, 0.2544], ["Mg", "1a", 0, 0, 0], ["Pt", "1c", 0.5, 0.5, 0.5], ["Pt", "1d", 0, 0, 0.5], ["Pt", "2g", 0, 0.5, 0.873], ["Sn", "1b", 0.5, 0.5, 0], ["Sn", "2g", 0, 0.5, 0.6217]], "relaxed_in": "r²SCAN", "starting_structure": "a calculated one from the Alexandria database"}, "values": {"unscreened_plasma_energy_of_free_electrons_eV": 4.08, "least_unscreened_plasma_energy_over_polarisations_eV": 3.4, "polarisation_of_plasmon_and_onset": "across c", "lowest_plasmon_eV": 11.63, "interband_onset_eV": null, "reflectance_percent": {"450 nm": 38, "550 nm": 56, "633 nm": 58, "650 nm": 58}, "permittivity_at_633_nm": {"ε1": -4.9, "ε2": 14}, "interband_ε2": {"0.5 eV": 71, "0.75 eV": 43, "1 eV": 25, "1.25 eV": 19, "1.5 eV": 16, "2 eV": 13, "3 eV": 8.1, "5 eV": 6.2}, "plasmonic_quality_−ε1/ε2_at_633_nm": 0.36, "colour_CIELAB": {"L*": 79, "a*": -2, "b*": 15, "C*": 15}, "sunlight_absorbed_by_an_opaque_piece_percent": 41, "daylight_through_a_10_nm_film_percent": 37, "width_of_hyperbolic_range_eV": 0.0, "absorption_of_a_small_sphere_in_water_um2_per_um3": {"400 to 700 nm": 27, "700 to 1350 nm": 7.2}, "mean_interband_ε2_from_800_to_2500_nm": 31}, "ground_state": {"method": "r²SCAN", "program": "dft", "energy_above_hull_meV_per_atom": 51, "magnetic_order": "none"}, "notes_on_the_results": {"notes": ["The free electrons' plasma energy is 4.08 eV (4.4 across c and 3.4 along c). The plasmon is given for light polarised across c, where the crystal conducts best. That polarisation's ε₁ first rises through zero at 1.68 eV, but with an ε₂ of 15 that is too damped to count as a plasmon. The lowest zero that is sharp, or has little loss, is the plasmon at 11.63 eV.", "For light polarised across c, the ε₂ of the transitions between bands is already over 1 at 0.3 eV, the lowest energy that is looked at, so no onset is given. A clear window, in which it stays under 1 just above the plasmon, is looked for only where the plasmon lies under 5 eV.", "At 633 nm, by axis, ε is −2.0 + 16i across c and −11 + 9.5i along c. Depending on the polarisation, it reflects 52% across c and 70% along c, a contrast of 18 points.", "Between 0.5 and 5 eV, a small sphere of it in water absorbs with its most prominent peak at 2.56 eV, where its cross-section for each volume is 39 μm² per μm³ and ε is −2.6 + 4.3i for the polarisation that absorbs most. By 5 eV that cross-section has risen further, to 61. The sphere's plasmon needs ε₁ near −3.5 and a small ε₂.", "From 5.24 eV to 6.47 eV, ε₁ is negative for one polarisation and positive for another, and that is the widest of several such stretches. But to count as hyperbolic it has to be larger in size than ε₂ in both, and no such range is 0.05 eV wide. Within that stretch it comes nearest at 5.52 eV, where ε is 0.83 + 5.3i across c and −1.0 + 6.4i along c."]}, "run_times": {"this_property": ["r²SCAN single point with independent-particle optics (10 atoms, 256 k-points, 128-point k-mesh for the optics, 173 bands, k·p interpolation between the k-points): 2.4 min on 4 vCPUs (AMD EPYC)."]}}